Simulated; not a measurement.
{"formula": "Sc2MnAg", "space_group": "P4/mmm", "property": "plasma frequency and Fermi velocity", "method": {"name": "r²SCAN", "program": "The DFT code and BoltzTraP2 26.3.1", "known_error": "In our tests on 28 metals, its plasma frequencies missed the measured ones by 13% in the median and were mostly too high, most of all in the magnets Fe and FeSn, at 1.7 and 2.6 times the measured."}, "notes": ["BoltzTraP2 interpolated the bands from 600 irreducible k-points. The sums over the Fermi surface are at 300 K, without spin–orbit coupling. The plasma frequency is Drude's, unscreened. All electrons are taken to have one mean free path λ, which isn't calculated. Correlations that make electrons heavier are left out.", "These are the figures of the magnetic order that is given, and can change much with that order.", "The remaining notes are on the crystal's structure and ground state.", "r²SCAN can give a metal moments that are too large, or that the real one lacks, and can choose the wrong order."], "caution": "The crystal's structure or ground state is in some doubt; see the notes after the results.", "values": {"plasma_frequency_eV": 4.85, "rms_fermi_velocity_1e5_m_per_s": 4.53, "resistivity_times_mean_free_path_1e-16_ohm_m2": 10.7, "lowest_plasma_frequency_eV": 4.63, "highest_plasma_frequency_eV": 4.95, "resistivity_times_mean_free_path_along_best_axis_1e-16_ohm_m2": 10.2, "resistivity_times_mean_free_path_along_worst_axis_1e-16_ohm_m2": 11.8, "spin_polarisation_of_current_percent": 47}, "structure": {"cell": {"a": 3.451, "c": 6.593}, "sites": [["Sc", "2g", 0, 0, 0.2426], ["Mn", "1c", 0.5, 0.5, 0], ["Ag", "1d", 0.5, 0.5, 0.5]], "relaxed_in": "r²SCAN", "starting_structure": "a calculated one from the Alexandria database"}, "ground_state": {"method": "r²SCAN", "program": "dft", "energy_above_hull_meV_per_atom": 34, "magnetic_order": "ferromagnetic"}, "notes_on_the_results": {"notes": ["The plasma frequency is 4.95 eV in the ab plane and 4.63 along c, with a root mean square of 4.85.", "The resistivity times λ is 10.2 × 10⁻¹⁶ Ω m² in the ab plane and 11.8 along c, with a harmonic mean of 10.7.", "The mean plasma frequency is 4.15 eV for the majority spin and 2.50 eV for the minority spin, which add in squares. In these sums the two spins have 0.34 and 0.52 states per eV and atom, with root-mean-square velocities of 6.13 and 3.01 × 10⁵ m/s. With one relaxation time, the current's spin polarisation is 47%, in favour of the majority spin.", "The remaining notes are on the crystal's structure and ground state.", "The crystal's relaxation moved far from the starting structure."]}, "run_times": {"this_property": ["r²SCAN single point with band energies, 5 runs (4 atoms, 3,136 k-points, spin-polarised): from 10 s (bands at 105 k-points) to 18 s (bands at 243 k-points) on 16 vCPUs (AMD EPYC), summing to 72 s.", "BoltzTraP2, band interpolation and Boltzmann transport, 3 runs (4 atoms): from 28 s (9 bands, 105 irreducible k-points) to 38 s (10 bands, 600 irreducible k-points) on 4 vCPUs (AMD EPYC), summing to 98 s.", "Together these used 26 vCPU-minutes."]}}